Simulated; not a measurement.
{"formula": "BaAlF5", "space_group": "P2_12_12_1", "property": "relaxed structure and formation energy", "method": {"name": "r²SCAN", "program": "dft", "known_error": "On oxides and halides in our tests, it missed measured formation enthalpies by 0.07 eV per atom and volumes by 1% on average. Its competing phases and elements may have used one too. Put on one zero, their energies agreed within 0.13 meV per atom in nine of ten, but about one magnetic run in fifty ended in another state."}, "notes": ["The hull is built from a list of measured and predicted phases of these elements, in the same method. Most of those were relaxed by a learned potential and then loosely by DFT, which in a few left the potential's cell as it was.", "A label such as F1 counts that element's sites, in the structure's order.", "The formation energy is relative to bcc Ba, fcc Al and F₂ molecules.", "The gap of a halide in r²SCAN is typically 25 to 35% too narrow, by our tests."], "caution": "Some of these results are doubtful; see the notes after them.", "structure": {"cell": {"a": 4.873, "b": 5.625, "c": 13.695}, "sites": [["Ba", "4a", 0.2272, 0.1592, 0.3422], ["Al", "4a", 0.1787, 0.1492, 0.0841], ["F", "4a", 0.0269, 0.8444, 0.4988], ["F", "4a", 0.0495, 0.8999, 0.0197], ["F", "4a", 0.1074, 0.6492, 0.3318], ["F", "4a", 0.15, 0.0484, 0.667], ["F", "4a", 0.2008, 0.5954, 0.6483]], "relaxed_in": "r²SCAN", "before_relaxation": {"source": "a measured one from the Crystallography Open Database", "space_group": "P2_12_12_1", "cell": {"a": 4.933, "b": 5.605, "c": 13.717}, "sites": [["Ba", "4a", 0.2303, 0.1595, 0.3443], ["Al", "4a", 0.1862, 0.1519, 0.0848], ["F", "4a", 0.0242, 0.8401, 0.4989], ["F", "4a", 0.0642, 0.8954, 0.024], ["F", "4a", 0.0937, 0.6503, 0.3292], ["F", "4a", 0.1336, 0.0349, 0.6688], ["F", "4a", 0.2004, 0.5834, 0.6459]]}}, "values": {"formation_energy_eV_per_atom": -4.068, "energy_above_hull_meV_per_atom": 0, "cohesive_energy_eV_per_atom": 5.5, "band_gap_eV": 8.69, "gap_is_direct": true, "least_direct_gap_eV": 8.69, "density_g_per_cm3": 4.59, "volume_Å3_per_atom": 13.41, "magnetic_order": "none", "dimensions_of_bonding": 3, "is_polar": false, "nearest_neighbours_Å": {"Al–F": 1.77, "Ba–F": 2.64}, "neighbours": {"Ba": "11 F at 2.64 to 3.01 Å [1 more F at 3.26 Å]", "Al": "6 F at 1.77 to 1.87 Å [AlF₆ octahedron, angles 87 to 93°]", "F1": "2 Al at 1.85 and 1.87 Å (144° apart) and 1 Ba at 2.95 Å", "F2 and F4": "1 Al at 1.77 to 1.80 Å and 2 Ba at 2.64 to 2.73 Å", "F3 and F5": "1 Al at 1.78 to 1.81 Å and 3 Ba at 2.72 to 3.01 Å"}, "shortest_distances_of_other_pairs_Å": {"Al–Al": 3.54, "Ba–Al": 3.54}, "lowest_mixture_of_other_formulas": [{"formula": "Ba3Al2F12", "space_group": "Pnnm", "share_of_atoms": 0.809, "formation_energy_eV_per_atom": -4.107, "structure_is_from": "the Materials Project"}, {"formula": "AlF3", "space_group": "R-3c", "share_of_atoms": 0.191, "formation_energy_eV_per_atom": -3.87, "structure_is_from": "the Materials Project"}], "energy_above_that_mixture_meV_per_atom": -6}, "measured": ["Measured at an unlisted temperature: a = 4.933 Å, b = 5.605 Å and c = 13.717 Å (Journal of Solid State Chemistry, 1990; COD 1000129). The relaxed volume is 1.0% smaller. In the measured cell, the relaxed fractional coordinates put every atom within 0.12 Å of its measured place.", "Measured: density 4.53 g/cm³ (α, orthorhombic, powder).", "Measured: volume 13.55 Å³/atom (diffraction)."], "notes_on_the_results": {"notes": ["DFT reaches this structure both by itself and after a learned potential has taken the relaxation's first steps. No distortion of lower symmetry was looked for, except any that an order of spins or orbitals brings, so the crystal may be unstable against one.", "Through its 11 F, Ba shares faces with 2 Ba and 2 Al, edges with 2 Ba and 2 Al, and corners with 6 Ba and 2 Al. Through its 6 F, Al shares faces with 2 Ba, edges with 2 Ba, and corners with 2 Ba and 2 Al (Al–F–Al 144°).", "Another structure of this formula, a measured one (COD 1000130) in space group P2_1/c, lies 3 meV per atom above the crystal, which counts as a tie, and has nearly the same volume.", "The relaxed crystal is itself among the listed phases, one from the Materials Project, and the Materials Project or the COD lists a sample in its space group.", "No moments survive from a start with parallel spins.", "The band gap is direct, at Γ."]}, "run_times": {"relaxation_and_ground_state": ["r²SCAN single point, 3 runs (28 atoms): from 55 s (100 k-points) to 99 s (24 k-points, spin-polarised) on 4 vCPUs, summing to 3.5 min.", "r²SCAN relaxation, 2 runs (28 atoms): 22 s (24 k-points, 5 steps) and 44 s (18 k-points, 4 steps) on 4 vCPUs.", "r²SCAN single point with band energies (28 atoms, 24 k-points, bands at 76 k-points): 17 s on 16 vCPUs (AMD EPYC).", "r²SCAN single point with band energies (28 atoms, 24 k-points, bands at 5 k-points): 19 s on 4 vCPUs (Intel Xeon 6975P-C).", "Together these used 24 vCPU-minutes."]}}